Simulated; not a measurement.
{"formula": "K3GaTe3", "space_group": "P2_1/c", "property": "refractive index and optical absorption", "method": {"name": "r²SCAN+rVV10 by independent particles, moved to HSE06's gap, without excitons, local fields, phonons or spin–orbit coupling", "program": "dft", "known_error": "In our tests on 54 crystals with direct gaps over 1.2 eV, it missed the refractive index measured below the gap by 3% on average, while Abbe numbers were about a quarter too high, and absorption near the edge was often only half the measured."}, "notes": ["If p, d or f levels of Te form a band edge, spin–orbit coupling mixes them, which can brighten a weak or forbidden transition, though not one that parity forbids, and can shrink the spread between polarisations.", "The onsets share the error of HSE06's gap. In our tests on 150 semiconductors to which it gave 1 to 4 eV, HSE06 missed the measured gap by 0.3 eV on average, and was up to about 1 eV too narrow in ionic ones.", "The remaining notes are on the crystal's structure and ground state.", "The gap in r²SCAN+rVV10 is typically 20 to 30% too narrow, by our tests.", "With spin–orbit coupling a gap in r²SCAN+rVV10 is usually too narrow, so it needn't be nearer the real one than the gap without."], "caution": "Some of these results are doubtful; see the notes after them.", "structure": {"cell": {"a": 8.566, "b": 13.507, "c": 11.19, "beta": 127.26}, "sites": [["K", "4e", 0.1214, 0.1876, 0.4106], ["K", "4e", 0.3357, 0.5948, 0.1012], ["K", "4e", 0.3585, 0.6117, 0.5241], ["Ga", "4e", 0.066, 0.5659, 0.6664], ["Te", "4e", 0.1354, 0.0596, 0.7309], ["Te", "4e", 0.1656, 0.1116, 0.13], ["Te", "4e", 0.3604, 0.6888, 0.8177]], "relaxed_in": "r²SCAN+rVV10", "starting_structure": "a calculated one from the Materials Project"}, "values": {"refractive_index_at_long_wavelengths": 2.22, "electronic_permittivity": 4.93, "refractive_index_at_589_nm": 2.41, "refractive_index_at_589_nm_by_polarisation": {"along b": 2.38, "at 56° from a": 2.39, "at 19° from c": 2.45}, "birefringence_at_long_wavelengths": 0.059, "birefringence_at_589_nm": 0.078, "abbe_number": null, "onset_of_direct_absorption_at_1_per_μm_eV": 2.61, "onset_above_band_gap_eV": 0.28, "onset_of_direct_absorption_at_10_per_μm_eV": 3.08, "direct_absorption_at_589_nm_per_μm": 0, "efficiency_of_an_ideal_solar_cell_0.5_μm_thick_by_direct_absorption_percent": 9.6}, "ground_state": {"method": "r²SCAN+rVV10", "program": "dft", "energy_above_hull_meV_per_atom": 5, "magnetic_order": "none"}, "notes_on_the_results": {"notes": ["Every transition is moved up by 0.47 eV, which makes the least direct gap 2.35 eV, as in HSE06. That is also its band gap, to within 0.02 eV.", "The transition across r²SCAN+rVV10's least direct gap, at Γ, is forbidden or nearly so: its Kane energy 2|p|²/m is under 0.01 eV. The first transition at that point whose mean Kane energy is 1 eV or more lies 0.53 eV higher.", "Some polarisation reaches 1 per μm at 2.57 eV, and at 2.67 eV all of them do, a spread of 0.10 eV. The first polarisation lies along b and the last at 14° from a, 90° apart.", "Up to 9 eV, the mean ε₂, smoothed by 0.1 eV, has peaks of 3.1 at 3.5 eV and 10 at 5.2 eV.", "The mean index rises by 0.2287 from 656 to 486 nm, for an Abbe number of 6.2, which doesn't count, since the crystal absorbs at or near those wavelengths.", "Sunlight (AM1.5G) offers 8.5 mA/cm² above the band gap of 2.33 eV, of which a film 500 nm thick on a mirror, with no reflection at its front, absorbs 5.2. With only the radiative loss of a perfect absorber with that gap, a film's efficiency would be 9.6%.", "Spin–orbit coupling, which is left out, narrows the least direct gap by 0.20 eV, and may move the onsets by as much.", "The remaining notes are on the crystal's structure and ground state.", "The crystal lies 5 meV per atom above another structure of this formula, one from Alexandria in space group Cmce.", "The ground state's band edges weren't searched for again with spin–orbit coupling, so its gap with that may be too wide."]}, "run_times": {"this_property": ["HSE06 single point with band energies (28 atoms, 6 k-points, bands at 7 k-points): 59 s on 32 vCPUs (AMD EPYC).", "r²SCAN+rVV10 single point with independent-particle optics (28 atoms, 20 k-points, 349 bands, k·p interpolation between the k-points): 74 s on 16 vCPUs (AMD EPYC).", "r²SCAN+rVV10 single point with independent-particle optics (28 atoms, 20 k-points, 1 k-point for the optics, 58 empty bands): 44 s on 16 vCPUs (AMD EPYC).", "Together these used 63 vCPU-minutes."]}}